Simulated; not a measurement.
{"formula": "Rb2ScF5", "space_group": "C2/m", "property": "relaxed structure and formation energy", "method": {"name": "r²SCAN", "program": "dft", "known_error": "On oxides and halides in our tests, it missed measured formation enthalpies by 0.07 eV per atom and volumes by 1% on average. Its competing phases and elements may have used any of our builds. Put on one zero, their energies agreed within 0.13 meV per atom in nine of ten, but about one magnetic run in fifty ended in another state."}, "notes": ["A learned potential took the relaxation's first steps, and DFT finished it. No distortion of lower symmetry was looked for, except any that an order of spins or orbitals brings, so the crystal may be unstable against one.", "The hull is built from a list of measured and predicted phases of these elements, in the same method. Most of those were relaxed by a learned potential and then loosely by DFT, which in a few left the potential's cell as it was.", "In our tests the cohesive energies of 22 transition metals missed by 0.4 eV per atom on average, and a compound carries its elements' errors in proportion.", "A label such as Rb1 counts that element's sites, in the structure's order.", "The formation energy is relative to bcc Rb, hcp Sc (ferromagnetic in r²SCAN, unlike the real metal; the moments lower that metal by about 40 meV per Sc atom) and F₂ molecules.", "Our list of phases has no other structure of this formula, so none was compared.", "The gap of a halide in r²SCAN is typically 25 to 35% too narrow, by our tests."], "values": {"formation_energy_eV_per_atom": -3.697, "energy_above_hull_meV_per_atom": 0, "cohesive_energy_eV_per_atom": 4.94, "band_gap_eV": 7.45, "gap_is_direct": false, "least_direct_gap_eV": 7.47, "density_g_per_cm3": 3.73, "volume_Å3_per_atom": 17.31, "magnetic_order": "none", "dimensions_of_bonding": 3, "is_polar": false, "nearest_neighbours_Å": {"Sc–F": 1.97, "Rb–F": 2.79}, "neighbours": {"Rb1 and Rb2": "10 F at 2.79 to 3.20 Å [more F from 3.58 Å]", "Sc": "6 F at 1.97 to 2.10 Å [ScF₆ octahedron, angles 85 to 98°]", "F1": "2 Sc at 2.10 Å (180° apart) and 4 Rb (2 at 3.14 and 2 at 3.20 Å)", "F2, F3 and F4": "1 Sc at 1.97 to 2.02 Å and 4 Rb at 2.79 to 3.05 Å"}, "shortest_distances_of_other_pairs_Å": {"Rb–Rb": 3.6, "Rb–Sc": 3.69}, "lowest_mixture_of_other_formulas": [{"formula": "Rb3ScF6", "space_group": "P2_1/c", "share_of_atoms": 0.625, "formation_energy_eV_per_atom": -3.546, "structure_is_by_analogy": true}, {"formula": "RbScF4", "space_group": "Cmcm", "share_of_atoms": 0.375, "formation_energy_eV_per_atom": -3.893, "structure_is_from": "the Materials Project"}], "energy_above_that_mixture_meV_per_atom": -21}, "structure": {"cell": {"a": 13.845, "b": 5.989, "c": 7.643, "beta": 119.1}, "sites": [["Rb", "4i", 0.0239, 0, 0.7535], ["Rb", "4i", 0.3331, 0, 0.7268], ["Sc", "4i", 0.3136, 0, 0.2197], ["F", "4e", 0.25, 0.25, 0], ["F", "4i", 0.1616, 0, 0.1941], ["F", "4i", 0.4415, 0, 0.1674], ["F", "8j", 0.1349, 0.2602, 0.5783]], "relaxed_in": "r²SCAN", "before_relaxation": {"source": "a guess, made by putting other elements into another crystal's structure, and relaxing or resizing it with learned potentials", "space_group": "C2/m", "cell": {"a": 13.781, "b": 5.98, "c": 7.646, "beta": 118.73}, "sites": [["Rb", "4i", 0.0247, 0, 0.7521], ["Rb", "4i", 0.3339, 0, 0.7289], ["Sc", "4i", 0.3125, 0, 0.2195], ["F", "4e", 0.25, 0.25, 0], ["F", "4i", 0.1598, 0, 0.1932], ["F", "4i", 0.4421, 0, 0.1704], ["F", "8j", 0.1361, 0.2608, 0.5784]]}}, "notes_on_the_results": {"notes": ["Through its 6 F, Sc shares corners with 2 Sc (Sc–F–Sc 180°). That count leaves out Rb.", "The relaxed crystal is itself among the listed phases, one built by analogy with a form of K₂FeF₅.", "No moments survive from a start with parallel spins.", "The band gap is indirect, from a point near k = (0.75, 0.46, −0.14) to Γ. The least direct gap lies at the zone-boundary point k = (1, 0, −0.5). Here k is in the reciprocal axes of the conventional cell."]}, "run_times": {"relaxation_and_ground_state": ["The learned potential PET-MAD, first guess at the structure, which DFT may not use (16 atoms): 15 s on 4 vCPUs (AMD EPYC).", "r²SCAN single point (16 atoms, 36 k-points, spin-polarised): 23 s on 4 vCPUs (Intel Xeon).", "r²SCAN single point (16 atoms, 135 k-points): 9 s on 16 vCPUs (Intel Xeon).", "r²SCAN relaxation (16 atoms, 36 k-points, 5 steps): 8 s on 16 vCPUs (Intel Xeon).", "r²SCAN single point with band energies, 2 runs (16 atoms, 36 k-points): 8 s (bands at 49 k-points) and 11 s (bands at 80 k-points) on 16 vCPUs (Intel Xeon).", "Together these used 12 vCPU-minutes."]}}